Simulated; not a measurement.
{"formula": "Sc3Rh7As4", "space_group": "C2/m", "property": "electric field gradients and quadrupole couplings", "method": {"name": "r²SCAN", "program": "dft", "known_error": "In our tests on 74 crystals, 83 quadrupole couplings of various elements lay typically 10% from the measured ones, and within 25% four times in five, though small ones can be far off."}, "notes": ["The gradients are for atoms at rest. Vzz is the tensor's principal value of largest size. A coupling is the size of eQVzz/h, for the isotope's tabulated quadrupole moment Q (Stone, IAEA, INDC(NDS)-0833, 2021). A site's number counts its element's sites in the structure's order."], "caution": "Some of these results are doubtful; see the notes after them.", "values": {"sites": {"Sc1": {"Vzz_1e21_V_per_m2": -3.46, "asymmetry": 0.19, "isotope": "45Sc", "quadrupole_coupling_size_MHz": 18.4, "highest_NQR_line_MHz": 3.93}, "Sc2": {"Vzz_1e21_V_per_m2": -0.94, "asymmetry": 0.63, "isotope": "45Sc", "quadrupole_coupling_size_MHz": 4.99, "highest_NQR_line_MHz": 1.03}, "Rh1": {"Vzz_1e21_V_per_m2": 4.81, "asymmetry": 0.64}, "Rh2": {"Vzz_1e21_V_per_m2": 3.76, "asymmetry": 0.09}, "Rh3": {"Vzz_1e21_V_per_m2": -1.84, "asymmetry": 0.28}, "Rh4": {"Vzz_1e21_V_per_m2": -4.87, "asymmetry": 0.21}, "As1": {"Vzz_1e21_V_per_m2": 0.62, "asymmetry": 0.89, "Vzz_axis": "towards a neighbouring Rh", "isotope": "75As", "quadrupole_coupling_size_MHz": 4.68, "highest_NQR_line_MHz": 2.63}, "As2": {"Vzz_1e21_V_per_m2": -6.91, "asymmetry": 0.15, "Vzz_axis": "towards a neighbouring Rh", "isotope": "75As", "quadrupole_coupling_size_MHz": 52.0, "highest_NQR_line_MHz": 26.1}}}, "structure": {"cell": {"a": 14.811, "b": 3.95, "c": 9.095, "beta": 123.83}, "sites": [["Sc", "2a", 0, 0, 0], ["Sc", "4i", 0.3344, 0, 0.3417], ["Rh", "2c", 0, 0, 0.5], ["Rh", "4i", 0.1671, 0, 0.4294], ["Rh", "4i", 0.3024, 0, 0.96], ["Rh", "4i", 0.4896, 0, 0.712], ["As", "4i", 0.1086, 0, 0.8311], ["As", "4i", 0.3331, 0, 0.7323]], "relaxed_in": "r²SCAN", "starting_structure": "a guess, made by putting other elements into another crystal's structure, and relaxing or resizing it with learned potentials"}, "ground_state": {"method": "r²SCAN", "program": "dft", "energy_above_hull_meV_per_atom": 1, "magnetic_order": "none"}, "notes_on_the_results": {"notes": ["By Löwdin's projections, As1's p orbital along the axis of Vzz holds 1.22 electrons, and the two across it 1.23 each on average; As2's p orbital along the axis of Vzz holds 1.24 electrons, and the two across it 1.21 each on average. These counts move charge from anions to cations, so they compare only between sites with like neighbours, and to about 0.03 electron. In our tests an imbalance of under 0.2 electron followed the gradient poorly.", "At Sc1, Sc2, Rh1, Rh2, Rh3 and Rh4, a coarser mesh of k-points may change the gradient by up to a quarter, or by 0.04 × 10²¹ V/m² where it is small.", "Where the asymmetry is near 1, Vzz's sign and axis say little."]}, "run_times": {"this_property": ["r²SCAN single point with electric field gradients, 2 runs (14 atoms): 21 s (432 k-points) and 41 s (960 k-points) on 16 vCPUs (AMD EPYC).", "r²SCAN single point (14 atoms, 432 k-points): 25 s on 16 vCPUs (AMD EPYC).", "Together these used 23 vCPU-minutes."]}}